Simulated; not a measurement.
{"title": "A matched pair for the selective deposition of Mo: Mo(CO)₆, with Hhfac as the inhibitor, on Mo(110) and on Si₃N₄", "precursor": "Mo(CO)₆ [hexacarbonylmolybdenum]", "inhibitor": "Hhfac [hexafluoroacetylacetone (enol)]", "co-reactant": "H₂ [hydrogen]", "series": ["Selective deposition: Mo(CO)₆ [hexacarbonylmolybdenum], after each inhibitor, on two surfaces. The first is bare Mo(110), and the second is amorphous Si₃N₄ with 4.3 NH₂ and 4.3 NH per nm²"], "method": "Plane-wave PAW DFT, on periodic slabs. Learned potentials quenched any glass and proposed the poses and paths, and r²SCAN+rVV10 refined the lowest, so it gives the structures, bond lengths and charges. The other functionals' energies are single points on those structures, with hybrids only where the slab has a gap. A lower pose or path may exist, and only a few sorts of first reaction were searched. On a layer those were up to three sorts at what is left of the surface, and one attack on the inhibitor.", "known_errors": "Such calculations failed our test of whether they predict a measured selectivity. A kinetic rule, which we fixed beforehand, turned their energies into a call of growth on one surface, on the other, or with no selectivity. It was right for 22 of 50 published cases (44%), where always saying “no selectivity” is right for 25. Of the 25 selective cases it got 6 and had 3 backwards, and it called 9 of the other 25 selective. Where all the functionals agreed it was right for 19 of 38. On 24 further cases it got 11, as does that same guess. This tests the slabs, the energies and that rule together, and says nothing of any one energy's accuracy. The simpler comparisons of rates that are given here weren't tested themselves, and neither they nor the methods' agreement should be read as a forecast of whether or where a film grows. Each surface is one small, ideal patch, which is taken to stay as it is. A rate is that of the most reactive site that was found, however scarce, so a face with few such sites can seem as reactive as one with many. Steps, grain boundaries, dirt, later reactions, the precursor's decomposition in the gas and the growth of nuclei are left out, so a ratio of first steps' rates isn't a film's selectivity. This method's transition states missed our check against measurements: r²SCAN+rVV10 put 18 of 19, mostly of small molecules on silicon and metals, lower against the gas than experiments do, and was off by 0.38 eV on average (76% of their mean size, or 3.7 decades in a rate at 250 °C), and rev-vdW-DF2 by 0.30 eV (59%). A second check judged r²SCAN+rVV10's mean errors by pass marks that we fixed beforehand. Its measurements are mostly of small molecules, and its desorptions mostly of weakly bound ones, near 200 K. The 55 free-energy barriers to desorption from metals were 22% off, mostly too high, which passes, but is no better than guessing one value for all (rev-vdW-DF2 was 30% off, mostly too low, and misses). Without Au and Ag r²SCAN+rVV10's error is 32%, which would miss. The 31 on bare oxides and graphite were 18% off, which passes (rev-vdW-DF2 was 29% off, and misses). The 20 prefactors of desorption were 1.5 decades off, mostly too high, which only just passes, but is no better than guessing one value for all. The 16 free-energy barriers to a first reaction on metals were 26% off, mostly too low, which misses (rev-vdW-DF2 was 26% off, mostly too low, and misses). The 14 free-energy barriers to a layer's decomposition on metals were 51% off, mostly too high, which misses, and is no better than guessing one value for all (rev-vdW-DF2 was 50% off, and misses). The worst was four times too high, in a perfect layer that left its fragments no free site, and 3 more layers gave no value. The 10 chances that a precursor reacts at a collision were 4.2 decades off, too high in 8, which misses, and is no better than guessing one value for all (rev-vdW-DF2 was 4.0 decades off, too high in 8, and misses). About half of those references are our estimates from the dose that saturates a face, whereas the calculation is for its best site. The 12 chances that H₂ or CH₄ reacts at a collision with a metal were 1.6 decades off, too high in 12, which passes (rev-vdW-DF2 was 1.0 decades off, too high in 10, and passes). The 43 full layers' densities were 27% off, which misses. On metals the outcome was right for 42 of 43 molecules that react on heating, and 18 of 27 that leave whole, which misses. Another 5 of its slowest cases hadn't ended. No rate was checked for a precursor of Mo, Ru or Hf, on a native oxide, or for any precursor on a layer. The Si₃N₄ slab isn't in its lowest form. The values here count from the slab as it was prepared, unless they say otherwise.", "definitions": "Energies are electronic ones, in eV, with no zero-point term. A binding energy, a top and a reaction energy count from the surface and the molecule apart, and are negative where they lie lower. A reaction's top is its highest saddle, or what stands in for one, and its products may lie higher still. Its barrier is that top above the whole molecule's bound state, as it's given. No barrier was searched between that state and the gas or a path's start, so the desorption barrier is taken as the binding's size. A reaction's values are those of the site where its path was followed, and its product may lie lower at another. A table of the fastest reaction's rates takes each method's own fastest at each temperature. But on a layer each reaction's way in from the gas was followed too, and gives the top where it's the harder step. A layer's loss counts from the intact layer, with any co-reactant apart. It's that of one of the better-held molecules, so a weaker one may go sooner, and the last ones later. A method that has no value for it is given r²SCAN+rVV10's in the fates. Those and the uptakes are a freshly dosed layer's, before any co-reactant. A star marks what is bound to the surface, and ·H a molecule or ligand that has taken up a hydrogen.", "rates": {"about": "Rates are by transition-state theory, from each named method's energies on r²SCAN+rVV10's structures, with a value for each temperature. The spread is the range of the methods' logarithms. rev-vdW-DF2 and optB88-vdW are close kin, so their agreement shows little. Gases are ideal, with their translation, rigid rotation, symmetry number and spin. Calculated vibrations are r²SCAN+rVV10's harmonic ones, of the whole molecule and of the surface's light atoms that it engages. A small imaginary one counts as real, and any under 50 cm⁻¹ is raised to that. Estimated vibrations come from a rule of ours, which turns a gas's rigid motions into soft vibrations and is fitted to calculated ones, so their prefactors are only typical ones. On 919 calculated states, most of them outside that fit, it misses the free energy's thermal part by 12% on average (about 13-fold in a rate at 280 °C), and by far more with bulky ligands, so it's shifted to match a like calculated state where there is one. For a bulky precursor that is bonded or reacting on an insulator's layer, that shift instead comes from fits of ours to how tightly its structure is held, made on about 4,000 calculated states. With each face left out in turn, they miss those states' thermal part by 5% on average (about threefold in a rate at 250 °C). They're less sure in the most crowded states, and at a top that is no saddle. On a conductor's layer the same fits are used, and are less sure, since they were made on insulators. They're corrected there by half of their mean miss on the clean face, for that precursor or else for others. Every site is taken to cover 0.2 nm², to match the calculated one, to ignore its neighbours and to trap each molecule that strikes it while it's empty. Desorption follows from that by detailed balance. “At once” marks a constant over kT/h, about 10¹³ s⁻¹, where this theory fails and no spread is given. A reaction's rate is how fast an unreacted site is converted for good, if that were its only reaction. A product can fall back until its by-product leaves, or until a further step uses it up, which is assumed to take a second. Only the time that a site spends unreacted is counted, so a rate can exceed that step's. A reaction with no barrier, whose product lies below the bound molecule, is taken straight from the gas, with no wait as that molecule, so its rate is an upper limit. A layer's group that leaves as a molecule counts as lost only once it's in the gas. An H atom that splits off an arriving molecule on a metal is assumed not to return. The rate includes the wait for a molecule, so it can't exceed the collisions, and methods that all reach that limit may still differ on the barrier. Tunnelling, other conformers and a weakly bound molecule's free gliding are left out, so the spread isn't the whole error. These are single steps on an ideal face, and not rates of growth.", "celsius": [150, 250, 350], "pressures_Pa": {"precursor": 10, "inhibitor": 100, "co-reactant": 100}}, "surfaces": {"Mo(110)": {"is": "bare Mo(110)", "work_function_eV": {"r²SCAN+rVV10": 4.74}}, "Si₃N₄": {"is": "amorphous Si₃N₄ with 4.3 NH₂ and 4.3 NH per nm²", "note": "This is one patch of 1.2 nm² of one glass, whose sites differ from each other and from other patches'. Its top has tetrahedra that share an edge, which may be unusually reactive.", "slab's_band_edges_from_the_vacuum_eV": {"r²SCAN+rVV10": {"highest_filled": -4.53, "lowest_empty": -0.76}, "HSE06-D3(BJ)": {"highest_filled": -5.15, "lowest_empty": -0.75}}}}, "precursor_on_the_clean_surfaces": {"Mo(110)": {"cell": "1.12 nm², 64 atoms before the gas, 3×3 k-points and 540 eV", "doubts": ["Some of these results are doubtful; see the notes after them."], "whole_molecule": {"held_by": "9 bonds between its C and the face's Mo, 4 bonds between its Mo and the face's Mo and 5 bonds between its O and the face's Mo", "shortest_distances_Å": {"its C to the face's Mo": 2.02, "its Mo to the face's Mo": 2.69, "its O to the face's Mo": 2.12}, "its_most_stretched_bond": "Mo–C, by 22%", "bader_charge_of_the_bound_molecule_e": -3.18, "binding_energy_eV": {"r²SCAN+rVV10": -5.35, "rev-vdW-DF2": -4.77, "optB88-vdW": -4.51, "spread": "0.84 eV (16%)"}, "vibrations": "calculated", "desorption": {"log10_prefactor_per_second_at_250_C": 20.0, "log10_rate_constant_per_second": {"r²SCAN+rVV10": [-44.3, -32.0, -23.7], "rev-vdW-DF2": [-37.4, -26.4, -19.0], "optB88-vdW": [-34.3, -23.9, -16.9], "spread": [10.0, 8.1, 6.8]}}}, "fastest_reaction_by_r²SCAN+rVV10_at_250_C": {"equation": "Mo(CO)₆ → Mo(CO)₅* + CO*", "doubts": ["Some of these results are doubtful; see the notes after them."], "sort": "scission of its Mo–CO bond", "lengths_at_its_top_Å": {"Mo–C, parting": 2.7}, "bader_charge_of_the_gas's_atoms_at_its_end_e": -3.06, "reaction_energy_eV": {"r²SCAN+rVV10": -5.92, "rev-vdW-DF2": -5.3, "optB88-vdW": -5.03, "spread": "0.89 eV (15%)"}, "vibrations": "calculated", "log10_prefactor_per_second_at_250_C": 12.5, "notes_on_the_results": {"doubts": ["One of its bonds parts where no saddle was located, so its saddle is that of another stage.", "Its reaction energy is that of a lower form of the product, to which no way was calculated."]}}, "notes_on_the_results": {"doubts": ["The bound molecule has a bond far longer than in the gas (Mo–C, by 22%), so it's only loosely called whole."]}}, "Si₃N₄": {"whole_molecule": {"held_by": "1 hydrogen bond between its O and the face's H", "shortest_distances_Å": {"its O to the face's H": 2.25}, "bader_charge_of_the_bound_molecule_e": -0.04, "binding_energy_eV": {"r²SCAN+rVV10": -0.55, "rev-vdW-DF2": -0.41, "optB88-vdW": -0.62, "HSE06-D3(BJ)": -0.67, "ωB97M-V": -0.6, "spread": "0.26 eV (47%)"}, "vibrations": "calculated", "desorption": {"log10_prefactor_per_second_at_250_C": 16.8, "log10_rate_constant_per_second": {"r²SCAN+rVV10": [11.6, 12.6, "at once"], "rev-vdW-DF2": ["at once", "at once", "at once"], "optB88-vdW": [10.7, 11.9, 12.7], "HSE06-D3(BJ)": [10.1, 11.4, 12.3], "ωB97M-V": [10.9, 12.1, 12.8]}}}, "fastest_reaction_by_r²SCAN+rVV10_at_250_C": {"equation": "Mo(CO)₆ → Mo(CO)₅* + CO", "sort": "loss of its CO to the gas", "lengths_at_its_top_Å": {"Mo–C, parting": 2.66, "Mo–N, forming": 2.89}, "reaction_energy_with_the_by_product_in_the_gas_eV": {"r²SCAN+rVV10": -0.04, "rev-vdW-DF2": 0.04, "optB88-vdW": -0.15, "HSE06-D3(BJ)": -0.2, "ωB97M-V": -0.19, "spread": "0.24 eV"}, "desorption_barrier_of_the_by_product_eV": {"r²SCAN+rVV10": 0.32, "rev-vdW-DF2": 0.29, "optB88-vdW": 0.37, "HSE06-D3(BJ)": 0.35, "ωB97M-V": 0.32, "spread": "0.08 eV (25%)"}, "vibrations": "calculated", "log10_prefactor_per_second_at_250_C": 12.6}, "other_reactions": [{"equation": "Mo(CO)₆ → MoC₆O₆(NH₂)*, with what it took from the face in brackets", "doubts": ["Some of these results are doubtful; see the notes after them."], "r²SCAN+rVV10": {"reaction_energy_eV": -0.6}, "notes_on_the_results": {"doubts": ["Its reaction energy is that of a lower form of the product, to which no way was calculated."]}}]}}, "inhibitor_on_the_clean_surfaces": {"Mo(110)": {"cell": "1.12 nm², 64 atoms before the gas, 3×3 k-points and 570 eV", "whole_molecule": {"held_by": "4 bonds between its C and the face's Mo and 3 bonds between its O and the face's Mo", "shortest_distances_Å": {"its C to the face's Mo": 2.16, "its O to the face's Mo": 2.1}, "its_most_stretched_bond": "O–C, by 14%", "bader_charge_of_the_bound_molecule_e": -1.72, "binding_energy_eV": {"r²SCAN+rVV10": -3.65, "rev-vdW-DF2": -3.14, "optB88-vdW": -3.2, "spread": "0.51 eV (14%)"}, "vibrations": "calculated", "desorption": {"log10_prefactor_per_second_at_250_C": 19.5, "log10_rate_constant_per_second": {"r²SCAN+rVV10": [-23.7, -15.4, -9.8], "rev-vdW-DF2": [-17.7, -10.5, -5.7], "optB88-vdW": [-18.3, -11.1, -6.2], "spread": [6.0, 4.9, 4.1]}}}, "fastest_reaction_by_r²SCAN+rVV10_at_250_C": {"equation": "Hhfac → C₅HF₆O₂* + H*, by C–H scission", "doubts": ["Some of these results are doubtful; see the notes after them."], "sort": "scission of one of its C–H bonds", "lengths_at_its_top_Å": {"C–H, parting": 1.42}, "bader_charge_of_the_gas's_atoms_at_its_end_e": -2.4, "vibrations": "calculated", "log10_prefactor_per_second_at_250_C": 13.5, "notes_on_the_results": {"doubts": ["By r²SCAN+rVV10 at 250 °C its H could return within a second, so its rate holds only if that H is carried off.", "Its reaction energy is that of a lower form of the product, to which no way was calculated."]}}, "other_reactions": [{"equation": "Hhfac → hfac* + H*, by O–H scission", "doubts": ["Some of these results are doubtful; see the notes after them."], "notes_on_the_results": {"doubts": ["Another proposed path, which might be lower, came to nothing in DFT.", "Its reaction energy is that of a lower form of the product, to which no way was calculated."]}}]}, "Si₃N₄": {"whole_molecule": {"held_by": "1 hydrogen bond between its O and the face's H", "shortest_distances_Å": {"its O to the face's H": 2.14}, "bader_charge_of_the_bound_molecule_e": -0.13, "binding_energy_eV": {"r²SCAN+rVV10": -0.87, "rev-vdW-DF2": -0.73, "optB88-vdW": -0.96, "HSE06-D3(BJ)": -0.75, "ωB97M-V": -0.87, "spread": "0.23 eV (26%)"}, "vibrations": "calculated", "desorption": {"log10_prefactor_per_second_at_250_C": 18.1, "log10_rate_constant_per_second": {"r²SCAN+rVV10": [9.0, 10.8, 11.9], "rev-vdW-DF2": [10.7, 12.1, 13.1], "optB88-vdW": [7.9, 9.8, 11.2], "HSE06-D3(BJ)": [10.4, 11.9, 12.8], "ωB97M-V": [9.0, 10.7, 11.9], "spread": [2.8, 2.3, 1.9]}}}, "fastest_reaction_by_r²SCAN+rVV10_at_250_C": {"equation": "Hhfac → C₅HO₂F₆* + H*", "doubts": ["Some of these results are doubtful; see the notes after them."], "sort": "a reaction in which its O–H bond parts", "bader_charge_of_the_gas's_atoms_at_its_end_e": -0.44, "vibrations": "calculated", "notes_on_the_results": {"doubts": ["No barrier was found on the path to its product. By r²SCAN+rVV10 at 250 °C its product mostly falls back, so its rate rests on the assumed further step, and would be higher if that is quicker."]}}, "other_reactions": [{"equation": "Hhfac → hfac* + H*, by O–H scission, opening one of the face's Si–N bonds", "notes_on_the_results": {"doubts": ["At 250 °C its product mostly falls back."]}}, {"equation": "NH₂* + Hhfac → hfac* + NH₃", "doubts": ["Some of these results are doubtful; see the notes after them."], "r²SCAN+rVV10": {"reaction_energy_with_the_by_product_in_the_gas_eV": -0.66}, "notes_on_the_results": {"doubts": ["Another proposed path, which might be lower, came to nothing in DFT.", "A path with a saddle 0.13 eV lower was passed over, for its poorer product or its other stages."]}}]}}, "inhibitor_layers": {"Mo(110)": {"form": "a layer of C₅HO₂F₆ from Hhfac, held by C–Mo, O–Mo and F–Mo bonds (Hhfac → C₅HO₂F₆* + ½ H₂)", "molecules_in_the_cell": 4, "molecules_per_nm2": 2.6, "height_Å": 4.6, "bonds_to_the_face": {"O–Mo": {"for_each_molecule": 4.0, "mean_Å": 2.14}, "C–Mo": {"for_each_molecule": 3.2, "mean_Å": 2.35}, "F–Mo": {"for_each_molecule": 0.5, "mean_Å": 2.43}}, "share_of_the_face_hidden_from_above": 0.97, "widest_opening_from_above_Å": 1.3, "widest_opening_with_one_missing_Å": 3.6, "energy_of_adding_the_first_eV": {"r²SCAN+rVV10": -4.28, "rev-vdW-DF2": -3.86, "optB88-vdW": -3.94, "spread": "0.42 eV (10%)"}, "loss_by_H₂": {"equation": "C₅HF₆O₂* + H₂ → Hhfac + H*", "doubts": ["Some of these results are doubtful; see the notes after them."], "note": "In r²SCAN+rVV10 its top is crossed far faster than this, and the rate is set by the escape of what leaves.", "reaction_energy_with_the_by_product_adsorbed_eV": {"r²SCAN+rVV10": -0.2, "rev-vdW-DF2": -0.03, "optB88-vdW": 0.05, "spread": "0.25 eV (125%)"}, "reaction_energy_with_the_by_product_in_the_gas_eV": {"r²SCAN+rVV10": 3.07, "rev-vdW-DF2": 2.56, "optB88-vdW": 2.83, "spread": "0.51 eV (17%)"}, "vibrations": "calculated", "log10_rate_per_molecule_per_second": {"r²SCAN+rVV10": [-33.4, -23.0, -16.0], "rev-vdW-DF2": [-24.8, -16.1, -10.6], "optB88-vdW": [-27.3, -18.1, -12.7], "spread": [8.6, 6.9, 5.4]}, "notes_on_the_results": {"doubts": ["Its path passes through a minimum at -1.37 eV in r²SCAN+rVV10, and its rate includes the wait there, with another state's vibrations standing in for that minimum's.", "The layer is crowded, in that its weakest molecule gains 1.4 eV less than a lone one in r²SCAN+rVV10. Any one molecule's loss can relieve that, so a fast loss may only thin the layer."]}}}, "Si₃N₄": {"form": "a layer of C₅HO₂F₆ from Hhfac, held by O–Si bonds, in place of some of the face's NH₂ (Hhfac + NH₂* → C₅HO₂F₆* + NH₃)", "molecules_in_the_cell": 2, "molecules_per_nm2": 1.7, "height_Å": 3.5, "bonds_to_the_face": {"O–Si": {"for_each_molecule": 1.0, "mean_Å": 1.7}}, "hydrogen_bonds": {"the face's N–H to its O": {"for_each_molecule": 1.5, "mean_Å": 2.23}}, "share_of_the_face_hidden_from_above": 0.69, "widest_opening_from_above_Å": 2.4, "widest_opening_with_one_missing_Å": 6.9, "face's_protons_left_in_the_cell": {"N–H": 11}, "energy_of_adding_the_first_eV": {"r²SCAN+rVV10": -0.68, "rev-vdW-DF2": -0.58, "optB88-vdW": -0.8, "HSE06-D3(BJ)": -0.65, "ωB97M-V": -0.82, "spread": "0.24 eV (35%)"}, "loss_by_heat": {"equation": "C₅HF₆O₂* + H* → Hhfac", "reaction_energy_with_the_by_product_in_the_gas_eV": {"r²SCAN+rVV10": 4.19, "rev-vdW-DF2": 3.77, "optB88-vdW": 4.16, "HSE06-D3(BJ)": 4.08, "ωB97M-V": 4.38, "spread": "0.61 eV (15%)"}, "vibrations": "calculated", "log10_rate_per_molecule_per_second": {"r²SCAN+rVV10": [-31.8, -23.1, -17.3], "rev-vdW-DF2": [-28.5, -20.5, -15.1], "optB88-vdW": [-30.1, -21.4, -15.8], "HSE06-D3(BJ)": [-32.1, -23.4, -17.5], "ωB97M-V": [-33.4, -24.4, -18.4], "spread": [4.9, 3.9, 3.3]}}, "loss_by_H₂": {"equation": "C₅HF₆O₂* + H₂ → Hhfac + H*", "reaction_energy_with_the_by_product_in_the_gas_eV": {"r²SCAN+rVV10": 1.24, "rev-vdW-DF2": 1.06, "optB88-vdW": 1.41, "HSE06-D3(BJ)": 1.07, "ωB97M-V": 1.39, "spread": "0.35 eV (28%)"}, "vibrations": "calculated", "log10_rate_per_molecule_per_second": {"r²SCAN+rVV10": [-20.8, -16.3, -13.2], "rev-vdW-DF2": [-20.2, -15.8, -12.8], "optB88-vdW": [-20.9, -16.4, -13.3], "HSE06-D3(BJ)": [-21.7, -17.0, -13.8], "ωB97M-V": [-24.4, -19.2, -15.7], "spread": [4.2, 3.4, 2.9]}}}}, "precursor_on_a_full_layer": {"Mo(110)": {"cell": "1.54 nm², with 144 atoms in the slab and its layer, 2×2 k-points and a cutoff of 570 eV", "whole_molecule": {"held_by": "no bond or hydrogen bond, going by distances", "shortest_distances_Å": {"its O to an inhibitor's F": 2.86}, "height_of_its_Mo_above_the_undisturbed_layer's_highest_heavy_atom_Å": 2.1, "bader_charge_of_the_bound_molecule_e": 0.02, "binding_energy_eV": {"r²SCAN+rVV10": -0.49, "rev-vdW-DF2": -0.31, "optB88-vdW": -0.55, "spread": "0.24 eV (49%)"}, "vibrations": "estimated", "desorption": {"log10_prefactor_per_second_at_250_C": 16.4, "log10_rate_constant_per_second": {"r²SCAN+rVV10": [11.9, 12.8, "at once"], "rev-vdW-DF2": ["at once", "at once", "at once"], "optB88-vdW": [11.2, 12.2, 12.9]}}}, "fastest_reaction_by_r²SCAN+rVV10_at_250_C": {"equation": "[C₅HF₆O₂]* + Mo(CO)₆ → [C₅HF₆O₂]Mo(CO)₅* + CO, where the inhibitor's group is in square brackets", "doubts": ["Its way in between the inhibitors wasn't followed all the way from the gas, and may have a higher point.", "Its by-product was started where a simple model of dispersion holds it well, so it may bind more strongly elsewhere on the surface.", "Some of these results are doubtful; see the notes after them."], "sort": "an attack at a lone pair of the inhibitor's O", "lengths_at_its_top_Å": {"Mo–C, parting": 2.99, "Mo–O, forming": 2.83}, "reaction_energy_with_the_by_product_in_the_gas_eV": {"r²SCAN+rVV10": 2.7, "rev-vdW-DF2": 2.82, "optB88-vdW": 2.51, "spread": "0.31 eV (11%)"}, "desorption_barrier_of_the_by_product_eV": {"r²SCAN+rVV10": 0.17, "rev-vdW-DF2": 0.14, "optB88-vdW": 0.22, "spread": "0.08 eV (47%)"}, "vibrations": "estimated", "log10_prefactor_per_second_at_250_C": 12.1, "notes_on_the_results": {"doubts": ["Its saddle wasn't followed down to the reactants and the products."]}}}, "Si₃N₄": {"whole_molecule": {"held_by": "no bond or hydrogen bond, going by distances", "shortest_distances_Å": {"its O to the face's H": 2.36}, "height_of_its_Mo_above_the_undisturbed_layer's_highest_heavy_atom_Å": 0.8, "bader_charge_of_the_bound_molecule_e": 0.01, "binding_energy_eV": {"r²SCAN+rVV10": -0.53, "rev-vdW-DF2": -0.36, "optB88-vdW": -0.65, "HSE06-D3(BJ)": -0.41, "ωB97M-V": -0.5, "spread": "0.29 eV (55%)"}, "vibrations": "estimated", "desorption": {"log10_prefactor_per_second_at_250_C": 16.4, "log10_rate_constant_per_second": {"r²SCAN+rVV10": [11.5, 12.4, 13.1], "rev-vdW-DF2": ["at once", "at once", "at once"], "optB88-vdW": [10.0, 11.3, 12.1], "HSE06-D3(BJ)": [12.9, "at once", "at once"], "ωB97M-V": [11.8, 12.7, "at once"]}}}, "fastest_reaction_by_r²SCAN+rVV10_at_250_C": {"equation": "[C₅HF₆O₂]* + Mo(CO)₆ → [C₅HF₆O₂]Mo(CO)₅* + CO, where the inhibitor's group is in square brackets", "sort": "an attack at a lone pair of the inhibitor's O", "lengths_at_its_top_Å": {"Mo–C, parting": 2.84, "Mo–O, forming": 2.72}, "reaction_energy_with_the_by_product_in_the_gas_eV": {"r²SCAN+rVV10": 0.78, "rev-vdW-DF2": 0.95, "optB88-vdW": 0.71, "HSE06-D3(BJ)": 1.0, "ωB97M-V": 0.85, "spread": "0.29 eV (37%)"}, "desorption_barrier_of_the_by_product_eV": {"r²SCAN+rVV10": 0.15, "rev-vdW-DF2": 0.13, "optB88-vdW": 0.19, "HSE06-D3(BJ)": 0.16, "ωB97M-V": 0.17, "spread": "0.06 eV (40%)"}, "vibrations": "estimated", "log10_prefactor_per_second_at_250_C": 12.6}, "other_reactions": [{"equation": "Mo(CO)₆ → Mo(CO)₅* + CO", "r²SCAN+rVV10": {"reaction_energy_with_the_by_product_in_the_gas_eV": 1.1}}, {"equation": "Mo(CO)₆ → MoC₆O₆(NH₂)*, with what it took from the face in brackets", "r²SCAN+rVV10": {"reaction_energy_eV": -0.12}}]}}, "precursor_on_a_layer_with_one_molecule_missing": {"Mo(110)": {"cell": "1.54 nm², with 130 atoms in the slab and its layer, 2×2 k-points and a cutoff of 570 eV", "not_searched": ["No further reaction was searched, since in the learned potential the precursor reacts freely with the face itself."], "whole_molecule": {"held_by": "bonding of its O to the face's Mo", "shortest_distances_Å": {"its O to the face's Mo": 2.26}, "height_of_its_Mo_above_the_undisturbed_layer's_highest_heavy_atom_Å": 1.0, "bader_charge_of_the_bound_molecule_e": -0.02, "binding_energy_eV": {"r²SCAN+rVV10": -1.04, "rev-vdW-DF2": -0.75, "optB88-vdW": -1.02, "spread": "0.29 eV (28%)"}, "vibrations": "estimated", "desorption": {"log10_prefactor_per_second_at_250_C": 16.9, "log10_rate_constant_per_second": {"r²SCAN+rVV10": [4.9, 7.2, 8.7], "rev-vdW-DF2": [8.3, 9.9, 11.0], "optB88-vdW": [5.0, 7.3, 8.8], "spread": [3.4, 2.7, 2.3]}}}}, "Si₃N₄": {"whole_molecule": {"held_by": "no bond or hydrogen bond, going by distances", "shortest_distances_Å": {"its O to the face's H": 2.39}, "height_of_its_Mo_above_the_undisturbed_layer's_highest_heavy_atom_Å": -0.1, "bader_charge_of_the_bound_molecule_e": -0.02, "binding_energy_eV": {"r²SCAN+rVV10": -0.72, "rev-vdW-DF2": -0.56, "optB88-vdW": -0.89, "HSE06-D3(BJ)": -0.73, "ωB97M-V": -0.79, "spread": "0.33 eV (46%)"}, "vibrations": "estimated", "desorption": {"log10_prefactor_per_second_at_250_C": 16.4, "log10_rate_constant_per_second": {"r²SCAN+rVV10": [9.1, 10.5, 11.5], "rev-vdW-DF2": [11.1, 12.1, 12.8], "optB88-vdW": [7.2, 8.9, 10.1], "HSE06-D3(BJ)": [9.0, 10.4, 11.4], "ωB97M-V": [8.3, 9.9, 10.9], "spread": [3.9, 3.2, 2.7]}}}, "fastest_reaction_by_r²SCAN+rVV10_at_250_C": {"equation": "[C₅HF₆O₂]* + Mo(CO)₆ → [C₅HF₆O₂]Mo(CO)₅* + CO, where the inhibitor's group is in square brackets", "sort": "an attack at a lone pair of the inhibitor's O", "lengths_at_its_top_Å": {"Mo–C, parting": 3.12, "Mo–O, forming": 2.73}, "reaction_energy_with_the_by_product_in_the_gas_eV": {"r²SCAN+rVV10": 0.52, "rev-vdW-DF2": 0.66, "optB88-vdW": 0.39, "HSE06-D3(BJ)": 0.53, "ωB97M-V": 0.42, "spread": "0.27 eV (52%)"}, "desorption_barrier_of_the_by_product_eV": {"r²SCAN+rVV10": 0.21, "rev-vdW-DF2": 0.19, "optB88-vdW": 0.27, "HSE06-D3(BJ)": 0.24, "ωB97M-V": 0.22, "spread": "0.08 eV (38%)"}, "vibrations": "calculated and estimated", "log10_prefactor_per_second_at_250_C": 13.0}, "other_reactions": [{"equation": "Mo(CO)₆ → Mo(CO)₅* + CO", "r²SCAN+rVV10": {"reaction_energy_with_the_by_product_in_the_gas_eV": 0.37}}, {"equation": "Mo(CO)₆ → MoC₆O₆(NH₂)*, with what it took from the face in brackets", "r²SCAN+rVV10": {"reaction_energy_eV": -0.59}}]}}, "comparison": {"about": "These are calculated steps on ideal slabs, and no forecast of whether or where a film grows, even where the methods agree. A rule that we built on such steps called 22 of 50 published cases of selective deposition rightly (44%), where always saying “no selectivity” gets 25. What follows comes from the same states as the rates above. The precursor's uptake is how often an empty site gains it for at least a second. Where the bound molecule stays that long, every collision is assumed to count, less any that a calculated saddle before that state turns back. Otherwise it's the collisions times the chance of its likeliest reaction that leaves its central atom there. It has a range where a product can fall back or carry that atom off, or where the whole molecule, if it ignored its neighbours, would fill most sites but leaves within a second, as the further step that uses that state up takes a second or no time. Where r²SCAN+rVV10 has a by-product leave within that second, its calculated exit is the further step, and gives no range. By our own criterion the inhibitor stays where a lone molecule takes the layer's form within 100 s at 100 Pa, and then can't return to the gas within a second. A form that loses an H to a metal, or an acidic one to a bare metallic nitride's N or a metal's adsorbed O (whose hop to the metal is assumed), stays instead unless it's over 0.2 eV uphill in free energy, with that H adsorbed or gone as H₂ at 0.1 Pa, and always where we lack the H's energy. The layer is then taken to be complete, unless heat removes one of its molecules, or takes one over the top of a scission on a metal (other than a β hydrogen's), within a second, which may only thin it, and the precursor then has no rate. Nor has it where a form that wouldn't last crosses such a top, or loses one of two fragments other than H, sooner than it returns to the gas. Otherwise, where no form stays the surface is taken to be clean, though a few molecules may still break there, and where only another form does, whose layer wasn't calculated, the precursor has no rate. A layer is full by our own cut-off on what a further molecule gains, and a missing molecule's site is as it was before the inhibitor came. Further bonds, cross-links and reactions of a molecule's leftover ligands are left out, and only a few sorts of loss were searched. A form that has given off a by-product is assumed not to return, though on a hydroxylated oxide it might, by taking a neighbouring OH's proton.", "the_inhibitor's_fate": {"Mo(110)": {"note": "These leave out its decomposition, which has no calculated rate.", "r²SCAN+rVV10": ["stays unless it decomposes", "stays unless it decomposes", "stays unless it decomposes"], "rev-vdW-DF2": ["stays unless it decomposes", "stays unless it decomposes", "stays unless it decomposes"], "optB88-vdW": ["stays unless it decomposes", "stays unless it decomposes", "stays unless it decomposes"]}, "Si₃N₄": {"r²SCAN+rVV10": ["stays", "stays", "stays"], "rev-vdW-DF2": ["stays", "stays", "stays"], "optB88-vdW": ["stays", "stays", "stays"], "HSE06-D3(BJ)": ["stays", "stays", "stays"], "ωB97M-V": ["stays", "stays", "stays"]}}, "log10_of_the_precursor's_uptake_on_Mo(110)_over_that_on_Si₃N₄": {"without the inhibitor": {"r²SCAN+rVV10": [11.8, 10.3, 9.3], "rev-vdW-DF2": [13.2, 11.5, 10.3], "optB88-vdW": [10.4, 9.2, 8.4], "spread": [2.8, 2.3, 1.9]}}, "at_250_C": {"the inhibitor": "By r²SCAN+rVV10, on Mo(110) the inhibitor stays unless it decomposes, and on Si₃N₄ it stays. On Mo(110) the layer's form comes from scission of its O–H bond, but a lone molecule mostly reacts by scission of one of its C–H bonds, from which no way to that form was calculated. On Mo(110) no rate is given for the layer's loss by heat. The film's own surface is like Mo(110), so in this model further doses of the inhibitor would fare on the film as they do there.", "without the inhibitor": "By r²SCAN+rVV10, on Mo(110) the precursor binds by 5.4 eV and stays, and is assumed to be taken up at every collision, which is an upper limit, as any barrier on its way in is left out. On Mo(110) its bound state already has a bond far longer than in the gas, and so is partly reacted. On Si₃N₄ the precursor is taken up by reacting (Mo(CO)₆ → Mo(CO)₅* + CO), at about 10^-6 s⁻¹. Its calculated uptake is at least tenfold faster on Mo(110) by all 3 methods."}}, "run_times": {"about": "Measured hours of all the calculations that this pair draws on, most of which other records share. A card is a GPU.", "programs": ["dft", "dft", "PET-MAD-S 1.6.0", "dft-python", "simple-dftd3 1.7"], "r²SCAN+rVV10": {"core_hours": 1713.13, "card_hours": 0.4}, "rev-vdW-DF2": {"core_hours": 205.97}, "optB88-vdW": {"core_hours": 191.45}, "HSE06-D3(BJ)": {"core_hours": 0.22, "card_hours": 0.27}, "ωB97M-V": {"core_hours": 0.55, "card_hours": 0.52}, "searches, and other runs": {"core_hours": 609.94, "card_hours": 0.28}}}